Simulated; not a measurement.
{"formula": "Cs3NaPt2(CN)8·3H2O", "space_group": "C2/c", "property": "relaxed structure and formation energy", "method": {"name": "r²SCAN+rVV10", "program": "dft", "known_error": "On molecular and organic crystals with hydrogen in our tests, none with a Hubbard U, it put 14 formation energies 0.1 eV per atom below their measured enthalpies, and made volumes 5% too small, on average. Its competing phases and elements may have used any of our builds. Put on one zero, their energies agreed within 0.13 meV per atom in nine of ten, but about one magnetic run in fifty ended in another state."}, "notes": ["The values with spin–orbit coupling rest on a further run, with no atom moved. All the others leave it out.", "The hull is built from a list of measured and predicted phases of these elements, in the same method. Most of those were relaxed by a learned potential and then loosely by DFT, which in a few left the potential's cell as it was.", "In our tests the cohesive energies of 22 transition metals missed by 0.4 eV per atom on average, and a compound carries its elements' errors in proportion.", "A label such as Cs1 counts that element's sites, in the structure's order.", "Our list of phases has no other structure of this formula, so none was compared.", "In our tests on compounds of Rh, Ir, Pd, Pt or Au with oxygen or a halogen, the gap in r²SCAN+rVV10 was typically 30 to 50% narrower than HSE06's, which may itself be too wide.", "With spin–orbit coupling a gap in r²SCAN+rVV10 is usually too narrow, so it needn't be nearer the real one than the gap without."], "caution": "Some of these results are doubtful; see the notes after them.", "values": {"formation_energy_eV_per_atom": -0.504, "energy_above_hull_meV_per_atom": 98, "cohesive_energy_eV_per_atom": 4.97, "band_gap_eV": 2.33, "gap_is_direct": true, "least_direct_gap_eV": 2.33, "density_g_per_cm3": 3.68, "volume_Å3_per_atom": 15.65, "magnetic_order": "none", "formation_energy_with_spin_orbit_eV_per_atom": -0.501, "band_gap_with_spin_orbit_eV": 2.17, "least_direct_gap_with_spin_orbit_eV": 2.17, "dimensions_of_bonding": 3, "is_polar": false, "nearest_neighbours_Å": {"O–H": 0.97, "C–N": 1.16, "Pt–C": 1.97, "Na–O": 2.32, "Cs–O": 2.98, "Cs–N": 3.13}, "neighbours": {"Cs1": "1 O at 2.98 Å and 8 N (2 at 3.45, 4 at 3.48 and 2 at 3.54 Å) [3 more O at 3.99 to 4.01 Å]", "Cs2": "8 N at 3.13 to 3.79 Å, 3 O (1 at 3.32, 1 at 3.69 and 1 at 3.72 Å) and 3 C (1 at 3.54, 1 at 3.60 and 1 at 3.65 Å) [1 more C at 3.86 Å]", "Na": "2 O at 2.32 Å and 4 N (2 at 2.50 and 2 at 2.54 Å) [NaO₂N₄ octahedron, angles 84 to 96°]", "Pt": "4 C (1 at 1.97 and 3 at 1.98 Å) [PtC₄ square]", "C1 and C4": "1 N at 1.16 Å, 1 Pt at 1.98 Å (N–C–Pt 175 to 178°) and 1 Cs at 3.54 to 3.60 Å", "C2 and C3": "1 N at 1.16 Å and 1 Pt at 1.97 to 1.98 Å (N–C–Pt 178 to 179°)", "O1": "2 H at 0.97 Å (106° apart) and 3 Cs (1 at 2.98 and 2 at 3.72 Å)", "O2": "2 H at 0.97 and 0.98 Å (105° apart), 1 Na at 2.32 Å and 2 Cs at 3.32 and 3.69 Å", "N1 and N2": "1 C at 1.16 Å and 3 Cs at 3.13 to 3.53 Å", "N3 and N4": "1 C at 1.16 Å, 1 Na at 2.50 to 2.54 Å and 3 Cs at 3.18 to 3.79 Å", "H1": "1 O at 0.97 Å, facing 1 N at 2.46 Å (O–H···N 153°)", "H2": "1 O at 0.98 Å, facing 1 N at 1.86 Å (O–H···N 177°)", "H3": "1 O at 0.97 Å, facing 1 N at 2.09 Å (O–H···N 161°)"}, "shortest_distances_of_other_pairs_Å": {"Pt–Pt": 3.53}, "lowest_mixture_of_other_formulas": [{"formula": "CsCN3H4", "space_group": "Pnma", "share_of_atoms": 0.29, "formation_energy_eV_per_atom": -0.413, "structure_is_from": "the Materials Project"}, {"formula": "CsCON", "space_group": "R3c", "share_of_atoms": 0.258, "formation_energy_eV_per_atom": -1.146, "structure_is_from": "our own calculations"}, {"formula": "C3H6N6", "space_group": "P2_1/c", "share_of_atoms": 0.161, "formation_energy_eV_per_atom": -0.23}, {"formula": "NaCON", "space_group": "R-3c", "share_of_atoms": 0.129, "formation_energy_eV_per_atom": -1.156, "structure_is_from": "our own calculations"}, {"formula": "C", "share_of_atoms": 0.097}, {"formula": "Pt", "share_of_atoms": 0.065}], "energy_above_that_mixture_meV_per_atom": 98}, "structure": {"cell": {"a": 17.391, "b": 6.99, "c": 18.188, "beta": 118.66}, "sites": [["Cs", "4e", 0, 0.6728, 0.25], ["Cs", "8f", 0.1118, 0.2657, 0.4826], ["Na", "4c", 0.25, 0.25, 0], ["Pt", "8f", 0.2348, 0.0181, 0.7427], ["C", "8f", 0.1096, 0.0297, 0.6574], ["C", "8f", 0.1414, 0.4786, 0.1696], ["C", "8f", 0.1973, 0.0171, 0.8295], ["C", "8f", 0.2264, 0.4858, 0.3431], ["O", "4e", 0, 0.2459, 0.25], ["O", "8f", 0.1157, 0.261, 0.9983], ["N", "8f", 0.0354, 0.0484, 0.6107], ["N", "8f", 0.069, 0.4729, 0.1164], ["N", "8f", 0.1734, 0.017, 0.8794], ["N", "8f", 0.2019, 0.4913, 0.3924], ["H", "8f", 0.0504, 0.1628, 0.2697], ["H", "8f", 0.0634, 0.191, 0.959], ["H", "8f", 0.103, 0.3016, 0.0423]], "relaxed_in": "r²SCAN+rVV10", "before_relaxation": {"source": "a measured one from the Crystallography Open Database", "space_group": "C2/c", "cell": {"a": 17.409, "b": 7.219, "c": 18.392, "beta": 117.86}, "sites": [["Cs", "4e", 0, 0.6874, 0.25], ["Cs", "8f", 0.112, 0.2678, 0.4822], ["Na", "4c", 0.25, 0.25, 0], ["Pt", "8f", 0.2369, 0.0166, 0.7443], ["C", "8f", 0.112, 0.0245, 0.6605], ["C", "8f", 0.139, 0.48, 0.1703], ["C", "8f", 0.2026, 0.0153, 0.833], ["C", "8f", 0.2264, 0.4872, 0.3436], ["O", "4e", 0, 0.2576, 0.25], ["O", "8f", 0.1138, 0.2599, 0.9972], ["N", "8f", 0.0407, 0.0366, 0.6146], ["N", "8f", 0.0685, 0.4768, 0.1211], ["N", "8f", 0.1834, 0.0155, 0.8851], ["N", "8f", 0.2045, 0.4939, 0.3931], ["H", "8f", 0.031, 0.198, 0.2927], ["H", "8f", 0.07, 0.211, 0.96], ["H", "8f", 0.109, 0.287, 0.04]]}}, "measured": ["Measured at 290 K: a = 17.409 Å, b = 7.219 Å, c = 18.392 Å and β = 117.86° (Weber et al., Acta Crystallographica E, 2010; COD 2228060). The relaxed volume is 5.1% smaller. In the measured cell, the relaxed fractional coordinates put every atom but H within 0.16 Å of its measured place, and every H within 0.71 Å. A measured place of H is often rough, above all where it was found with X-rays, which hardly see H and put it too near the atom that it is bonded to. One C atom's nearest N in the measured crystal lies at 1.13 Å, and in the relaxed one those two lie 1.16 Å apart. Either the calculation or the measurement may be at fault, since published coordinates are often much less sure than the cell."], "notes_on_the_results": {"notes": ["DFT reaches this structure both by itself and after a learned potential has taken the relaxation's first steps. No distortion of lower symmetry was looked for, except any that an order of spins or orbitals brings, so the crystal may be unstable against one.", "Its volume ends 5% smaller than in the measured structure from which it began.", "The formation energy is relative to bcc Cs, bcc Na, fcc Pt, graphite, O₂ molecules, N₂ molecules and H₂ molecules.", "No moments survive from a start with parallel spins.", "The band gap is direct, at the zone-boundary point k = (1, 0, −1). Here k is in the reciprocal axes of the conventional cell.", "Its band edges weren't searched for again with spin–orbit coupling, so its gap with that may be too wide."]}, "run_times": {"relaxation_and_ground_state": ["The learned potential PET-MAD, first guess at the structure, which DFT may not use (62 atoms): 23 s on 4 vCPUs (AMD EPYC).", "r²SCAN+rVV10 single point, 4 runs (62 atoms): from 9 s (9 k-points) to 21 s (15 k-points, spin-polarised) on 16 vCPUs (AMD EPYC), summing to 70 s.", "r²SCAN+rVV10 relaxation, 2 runs (62 atoms): 21 s (9 k-points, 8 steps) and 31 s (15 k-points, 7 steps) on 16 vCPUs (AMD EPYC).", "r²SCAN+rVV10 single point with band energies, 2 runs (62 atoms, 15 k-points): 15 s (bands at 5 k-points) and 29 s (bands at 40 k-points) on 16 vCPUs (AMD EPYC).", "r²SCAN+rVV10+SOC single point with band energies (62 atoms, 9 k-points, bands at 9 k-points): 39 s on 16 vCPUs (AMD EPYC).", "Together these used 56 vCPU-minutes."]}}